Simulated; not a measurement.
{"formula": "Mg3BN3", "space_group": "P6_3/mmc", "property": "point defect", "of": {"defect": "N on B's site"}, "method": {"name": "DD-RSH-CAM supercell at one k-point, with the atoms held where r²SCAN left them after a search in PBEsol, and corrected for its size", "program": "VASP 6.6.1, with our DFT code for the band gap and the permittivities, and pydefect 0.10.1 for the correction", "known_error": "This sort of defect wasn't checked systematically, but donors' levels deeper than 0.1 eV were 0.4 eV from measured ones on average, and anion vacancies' 0.2 eV."}, "notes": ["Charges from +2 to −2 were calculated, in a supercell of 126 atoms whose images lie 10.6 Å apart. There, at one mean-value k-point, away from Γ, VASP relaxed 13 defect structures with PBEsol, and then, with r²SCAN, the best at each charge that the defect held. A relaxation stops, often at its first step in the second functional, once it is predicted to gain under 4 meV more in the first or 8 meV in the second, and that gain is counted. One that runs out of steps may have up to 50 meV left. The size correction (after Kumagai and Oba) uses a static permittivity of 6.3 to 13.6 by axis.", "Only the nearest neighbours are listed, so longer bonds may be left out.", "The remaining notes are on the crystal's structure and ground state.", "The gap in r²SCAN is typically 20 to 30% too narrow, by our tests."], "caution": "Some of these results are doubtful; see the notes after them.", "values": {"host_band_gap_eV": 3.54, "stable_charges": [2, 1, 0, -1], "transition_levels": [{"charges": "+2/+1", "above_valence_band_eV": 1.31, "below_conduction_band_eV": 2.23}, {"charges": "+1/0", "above_valence_band_eV": 1.39, "below_conduction_band_eV": 2.15}, {"charges": "0/-1", "above_valence_band_eV": 3.21, "below_conduction_band_eV": 0.33}]}, "structure": {"cell": {"a": 3.535, "c": 16.006}, "sites": [["Mg", "2b", 0, 0, 0.25], ["Mg", "4f", "1/3", "2/3", 0.1227], ["B", "2a", 0, 0, 0], ["N", "2c", "1/3", "2/3", 0.25], ["N", "4e", 0, 0, 0.0837]], "relaxed_in": "r²SCAN", "starting_structure": "a measured one from the Crystallography Open Database"}, "ground_state": {"method": "r²SCAN", "program": "our DFT code", "energy_above_hull_meV_per_atom": 16, "magnetic_order": "none"}, "notes_on_the_results": {"notes": ["VASP then ran DD-RSH-CAM on five of the defect's structures and on the perfect cell, with the atoms held. Those are the states that were stable in r²SCAN or might become so, and the hybrid hasn't tested any other charge. The valence-band top is the perfect cell's highest level, moved by r²SCAN's step from its k-point to the true top, and the gap of 3.5 eV is DD-RSH-CAM's by our DFT code. DD-RSH-CAM's share of exact exchange falls from 100% at short range to 26% at long range, which is the inverse of the crystal's electronic permittivity, and is half way between at 0.4 Å.", "As the Fermi level rises through the gap, the defect's charge goes from +2 to +1, then 0, then −1. (+2/+1) lies 1.31 eV above the valence-band top and 2.23 eV below the conduction-band bottom. (+1/0) lies 1.39 eV above the valence-band top and 2.15 eV below the conduction-band bottom. (0/−1) lies 3.21 eV above the valence-band top and 0.33 eV below the conduction-band bottom.", "Counting from the valence-band top, the study from r²SCAN's energies, in HSE06's gap of 2.5 eV, has (+2/+1) at 0.45 eV; (+1/0) at 0.52 eV; (0/−1) at 2.35 eV. That puts (+2/+1) 2.09 eV, (+1/0) 2.01 eV and (0/−1) 0.18 eV below HSE06's conduction-band bottom.", "At a charge of +2, it has 2 N at 1.18 Å, where B had 2 N at 1.34 Å. At a charge of +1, with one unpaired electron and 93% of the atoms' spin on three N, it has 2 N at 1.26 Å, where B had 2 N at 1.34 Å, and lies 0.4 Å off the site. At a charge of 0, it has 2 N at 1.31 Å, where B had 2 N at 1.34 Å, and lies 0.6 Å off the site. At a charge of −1, with one unpaired electron and 66% of the atoms' spin on one N, it has 2 N at 1.41 Å, where B had 2 N at 1.34 Å, and lies 0.6 Å off the site.", "At a charge of +2, DD-RSH-CAM leaves a force of 1.9 eV/Å, net of any in the perfect cell, on an atom, so that state might gain up to some tenths of an eV by relaxing.", "The charge +1 is stable by only 0.04 eV, which is within this method's error, so it may not be stable at all.", "The remaining notes are on the crystal's structure and ground state.", "Only estimates put some other structures of this formula higher, so one may still be lower. They rest partly on a stored DFT result in our DFT code's r²SCAN+rVV10, shifted by a fit to the scale of our DFT code's r²SCAN, and partly on a structure that a learned potential relaxed, and DFT didn't."]}, "run_times": {"this_property": ["Our DFT code, r²SCAN DFPT permittivity and Born charges with their ground state (14 atoms, 128 k-points, further k-points of its own for the field's response): 10 s on 16 vCPUs (AMD EPYC).", "Our DFT code, RPA@r²SCAN dielectric matrix at one q-point with its ground state (14 atoms, 9 k-points, 723 empty bands, 150 eV screening cutoff): 11 s on 16 vCPUs (AMD EPYC).", "Our DFT code, DD-RSH-CAM single point (14 atoms, 98 k-points): 20 s on 16 vCPUs (AMD EPYC).", "Our DFT code, r²SCAN single point (14 atoms, 98 k-points): 6 s on 4 vCPUs (AMD EPYC).", "Our DFT code, HSE06 single point (14 atoms, 98 k-points): 17 s on 16 vCPUs (AMD EPYC).", "Our DFT code, r²SCAN single point with band energies (14 atoms, 128 k-points, bands at 4 k-points): 8 s on 4 vCPUs (AMD EPYC).", "Our DFT code, r²SCAN DFPT Γ-point phonons, permittivity and Born charges with their ground state (14 atoms, 128 k-points, further k-points of its own for the field's response): 18 s on 16 vCPUs (AMD EPYC).", "pydefect, finite-size charge corrections, 18 runs: 2 to 5 s each on 4 vCPUs (AMD EPYC), summing to 64 s.", "Its runs, timed or not, include those on the perfect crystal, and the semilocal search for the defect's structures."]}}